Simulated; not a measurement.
{"formula": "Ba2SrTeO6", "space_group": "R-3", "property": "point defect", "of": {"defect": "N on O's site"}, "method": {"name": "DD-RSH-CAM supercell at one k-point, with the atoms held where r²SCAN left them after a search in PBEsol, and corrected for its size", "program": "VASP 6.6.1, with our DFT code for the band gap and the permittivities, and pydefect 0.10.1 for the correction", "known_error": "Four deep acceptors' levels were 0.4 to 1.2 eV deeper than measured."}, "notes": ["Charges from +3 to −1 were calculated, in a supercell of 60 atoms whose images lie 10.4 Å apart. There, at one mean-value k-point, away from Γ, VASP relaxed 17 defect structures with PBEsol, and then, with r²SCAN, the best at each charge that the defect held. A relaxation stops, often at its first step in the second functional, once it is predicted to gain under 4 meV more in the first or 8 meV in the second, and that gain is counted. One that runs out of steps may have up to 50 meV left. The size correction (after Kumagai and Oba) uses a static permittivity of 15.0 to 19.5 by axis.", "Each charge's spin was chosen at a k-point that splits degenerate levels, and in PBEsol unless another came close there, so a higher one may be the true one. Only the nearest neighbours are listed, so longer bonds may be left out.", "The remaining notes are on the crystal's structure and ground state.", "The gap in r²SCAN is typically 20 to 30% too narrow, by our tests."], "caution": "Some of these results are doubtful; see the notes after them.", "structure": {"cell": {"a": 6.113, "c": 14.745}, "sites": [["Ba", "6c", 0, 0, 0.2516], ["Sr", "3a", 0, 0, 0], ["Te", "3b", 0, 0, 0.5], ["O", "18f", 0.0399, 0.4721, 0.2422]], "relaxed_in": "r²SCAN", "starting_structure": "a calculated one from the Materials Project"}, "values": {"host_band_gap_eV": 7.0, "stable_charges": [3, 2, 1, 0, -1], "transition_levels": [{"charges": "+3/+2", "above_valence_band_eV": 0.88, "below_conduction_band_eV": 6.11}, {"charges": "+2/+1", "above_valence_band_eV": 2.56, "below_conduction_band_eV": 4.43}, {"charges": "+1/0", "above_valence_band_eV": 2.75, "below_conduction_band_eV": 4.25}, {"charges": "0/-1", "above_valence_band_eV": 3.74, "below_conduction_band_eV": 3.26}]}, "ground_state": {"method": "r²SCAN", "program": "our DFT code", "energy_above_hull_meV_per_atom": 0, "magnetic_order": "none"}, "notes_on_the_results": {"notes": ["VASP then ran DD-RSH-CAM on five of the defect's structures and on the perfect cell, with the atoms held. Those are the states that were stable in r²SCAN or might become so, and the hybrid hasn't tested any other charge. The valence-band top is the perfect cell's highest level, moved by r²SCAN's step from its k-point to the true top, and the gap of 7.0 eV is DD-RSH-CAM's by our DFT code. These values leave out spin–orbit coupling, which hardly changes the ground state's gap. DD-RSH-CAM's share of exact exchange falls from 100% at short range to 28% at long range, which is the inverse of the crystal's electronic permittivity, and is half way between at 0.3 Å.", "As the Fermi level rises through the gap, the defect's charge goes from +3 to +2, then +1, then 0, then −1. (+3/+2) lies 0.88 eV above the valence-band top and 6.11 eV below the conduction-band bottom. (+2/+1) lies 2.56 eV above the valence-band top and 4.43 eV below the conduction-band bottom. (+1/0) lies 2.75 eV above the valence-band top and 4.25 eV below the conduction-band bottom. (0/−1) lies 3.74 eV above the valence-band top and 3.26 eV below the conduction-band bottom.", "Counting from the valence-band top, the study from r²SCAN's energies, in HSE06's gap of 5.3 eV, has (+3/+2) at 0.17 eV; (+2/+1) at 1.31 eV; (+1/0) at 1.47 eV; (0/−1) at 2.45 eV. That puts (+3/+2) 5.11 eV, (+2/+1) 3.97 eV, (+1/0) 3.81 eV and (0/−1) 2.83 eV below HSE06's conduction-band bottom.", "At a charge of −1, it has 1 Te at 1.92 Å, 1 Sr at 2.38 Å and 1 Ba at 2.83 Å, where O had 1 Te at 1.93 Å, 1 Sr at 2.41 Å and 1 Ba at 2.78 Å. At a charge of 0, with one unpaired electron and 80% of the atoms' spin on one N, it has 1 Te at 1.99 Å, 1 Sr at 2.47 Å and 1 Ba at 2.86 Å, where O had 1 Te at 1.93 Å, 1 Sr at 2.41 Å and 1 Ba at 2.78 Å. At a charge of +1, with two unpaired electrons and 81% of the atoms' spin on one N, it has 1 Te at 2.03 Å, 1 Sr at 2.56 Å and 1 Ba at 2.93 Å, where O had 1 Te at 1.93 Å, 1 Sr at 2.41 Å and 1 Ba at 2.78 Å. At a charge of +2, with one unpaired electron and 92% of the atoms' spin on one N and one O, it has 1 O at 1.34 Å and 1 Te at 2.04 Å, where O had 1 Te at 1.93 Å, 1 Sr at 2.41 Å and 1 Ba at 2.78 Å (of which 1 Ba is now 3.77 Å away and 1 Sr is now 2.77 Å away), and lies 1.0 Å off the site, and one O atom has moved 0.9 Å off its site. At a charge of +3, it has 1 O at 1.23 Å and 1 Te at 2.11 Å, where O had 1 Te at 1.93 Å, 1 Sr at 2.41 Å and 1 Ba at 2.78 Å (of which 1 Ba is now 3.87 Å away and 1 Sr is now 2.93 Å away), and lies 1.2 Å off the site, and one O atom has moved 0.9 Å off its site.", "At a charge of +3, DD-RSH-CAM leaves a force of 1.5 eV/Å, net of any in the perfect cell, on an atom, so that state might gain up to some tenths of an eV by relaxing.", "The charge +1 is stable by only 0.09 eV, which is within this method's error, so it may not be stable at all. In the study in r²SCAN, the last hole at a charge of +3 is bound hardly more deeply, if at all, than one that traps itself in the perfect crystal, which gains 0.64 eV with its self-interaction avoided. So it may belong or pass to the host, and that charge may not be stable. In our tests on nine oxides of Zn, Cd or main-group metals, DD-RSH-CAM's gap was always wider than the measured one, by 0.7 eV on average. So this gap may be too wide, and levels may lie nearer one edge or both than is given."]}, "run_times": {"this_property": ["Our DFT code, r²SCAN DFPT permittivity and Born charges with their ground state (10 atoms, 4×4×4 k-mesh, further k-points of its own for the field's response): 9 s on 16 vCPUs (AMD EPYC).", "Our DFT code, RPA@r²SCAN dielectric matrix at one q-point with its ground state (10 atoms, 4 k-points, 664 empty bands, 150 eV screening cutoff): 9 s on 16 vCPUs (AMD EPYC).", "Our DFT code, DD-RSH-CAM single point (10 atoms, 3×3×3 k-mesh): 19 s on 16 vCPUs (AMD EPYC).", "Our DFT code, DD-RSH-CAM's screened stand-in single point with band energies (10 atoms, 3×3×3 k-mesh, bands at 4 k-points): 34 s on 16 vCPUs (AMD EPYC).", "Our DFT code, r²SCAN single point (10 atoms, 4×4×4 k-mesh): 6 s on 4 vCPUs (AMD EPYC).", "Our DFT code, HSE06 single point with band energies (10 atoms, 3×3×3 k-mesh, bands at 4 k-points): 30 s on 16 vCPUs (AMD EPYC).", "Our DFT code, r²SCAN single point with band energies (10 atoms, 5×5×5 k-mesh, bands at 4 k-points): 7 s on 4 vCPUs (AMD EPYC).", "Our DFT code, r²SCAN DFPT Γ-point phonons, permittivity and Born charges with their ground state (10 atoms, 4×4×4 k-mesh, further k-points of its own for the field's response): 24 s on 16 vCPUs (AMD EPYC).", "pydefect, finite-size charge corrections, 23 runs: 2 to 3 s each on 4 vCPUs, summing to 57 s.", "Its runs, timed or not, include those on the perfect crystal, and the semilocal search for the defect's structures."]}}